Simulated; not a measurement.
{"material": "amorphous Ta₀.₆Al₀.₄O₂.₁ on SiGe", "family": "amorphous insulators on silicon, germanium and other cubic channels", "design": {"channel": "SiGe", "host": "Ta", "guest": "Al", "share": 0.4, "nitrogen": 0}, "what": "one cell of amorphous Ta₀.₆Al₀.₄O₂.₁", "formula": "Al14Ta20O71", "method": "Quenched from the melt with the learned potential PET-MAD, which also gave the vibrations, and relaxed with its cell in r²SCAN (our DFT code). The gap with vibrations is from one snapshot, so its difference from the gap at rest is noisy. A gap is at Γ. It passes over one filled level for every 20 anions, and up to as many empty ones that are spread over fewer than ten atoms. The optical permittivity is from r²SCAN in VASP.", "check_against_measurements": {"summary": "This method failed its check, against internal photoemission from one group on 12 channels and photoemission from seven groups on silicon. Between channels, a change in the insulator's conduction edge over the channel's valence edge was 0.68 eV off (root mean square), where 0.5 was allowed and predicting no change gives 0.70. A change of insulator was 0.69 eV off for electrons, against 0.64, and 0.87 for holes, against 0.92. Without silica, both were about twice as far off as predicting no change. Against internal photoemission, the conduction edges of insulators other than silica lay 0.5 eV too low on silicon, on average, and 0.5 eV too high on germanium. Barriers for holes were 0.7 eV too high on average, and Al₂O₃'s and HfO₂'s on silicon 0.9 to 2.3 eV too high. Nine of the alloy channels weren't compared, SiGe among them. The channel's gap, which the barrier for electrons subtracts, is unchecked, as are the density, the permittivity and the bonds.", "properties": {}}, "caveats": ["By our own rule, a cell is partly crystallised if its cations' strongest Bragg peak is over half a perfect crystal's. Glassy ones have 0.15 to 0.4 of it, and some lie between.", "The hybrid's gaps of these glasses can miss those of real films by about 2 eV either way. Silica's is 9.9 eV against a measured 8.9 (Afanas'ev and Stesmans, 2000)."], "quench_ps": 13.8, "partly_crystallised": false, "density_g_cm3": 5.289, "optical_permittivity_zz": 3.161, "gap_ev": {"r2scan": 4.185, "hse06": 5.308, "dielectric_dependent_pbe0": 6.715, "dielectric_dependent_pbe0_with_vibrations": 6.285}, "cations": {"Al": {"anions_around": 4.357, "median_bond_angstrom": 1.784}, "Ta": {"anions_around": 5.55, "median_bond_angstrom": 1.958}}, "largest_force_left_ev_angstrom": 0.064, "structure_from_learned_potential": {"lattice_angstrom": [[11.74, 0.0, 0.0], [0.0, 11.74, 0.0], [0.0, 0.0, 11.74]], "sites_fractional": [["O", 0.4855, 0.9563, 0.7987], ["O", 0.058, 0.8101, 0.4677], ["O", 0.5182, 0.4059, 0.1046], ["O", 0.5898, 0.7341, 0.4093], ["O", 0.9084, 0.599, 0.2376], ["O", 0.1893, 0.2031, 0.2866], ["O", 0.7414, 0.884, 0.6941], ["O", 0.7759, 0.5678, 0.7779], ["Ta", 0.5104, 0.0653, 0.9116], ["O", 0.1754, 0.5415, 0.1057], ["Ta", 0.8706, 0.7276, 0.113], ["O", 0.8445, 0.2194, 0.5138], ["O", 0.6642, 0.4198, 0.9409], ["Ta", 0.7904, 0.5629, 0.6222], ["Ta", 0.7686, 0.5154, 0.2832], ["O", 0.0622, 0.6276, 0.9065], ["Al", 0.2827, 0.1653, 0.6028], ["O", 0.2965, 0.0271, 0.6749], ["O", 0.9906, 0.0116, 0.363], ["O", 0.3616, 0.5588, 0.0142], ["Al", 0.4473, 0.9372, 0.1681], ["Al", 0.9367, 0.2049, 0.1042], ["Ta", 0.7777, 0.0121, 0.7899], ["O", 0.0656, 0.9727, 0.6308], ["O", 0.6403, 0.2413, 0.4616], ["O", 0.6733, 0.0178, 0.9044], ["Ta", 0.0954, 0.972, 0.4724], ["O", 0.3924, 0.7991, 0.1722], ["O", 0.6415, 0.6601, 0.606], ["O", 0.0343, 0.2063, 0.9867], ["Al", 0.4542, 0.2952, 0.7464], ["O", 0.2729, 0.6067, 0.8153], ["O", 0.3956, 0.558, 0.2377], ["O", 0.7419, 0.8817, 0.4463], ["Ta", 0.1928, 0.5463, 0.9369], ["O", 0.3891, 0.1546, 0.4764], ["Al", 0.1634, 0.9776, 0.7436], ["O", 0.3309, 0.8003, 0.667], ["O", 0.7538, 0.1396, 0.7039], ["Al", 0.5974, 0.5853, 0.4553], ["O", 0.7454, 0.4472, 0.1481], ["O", 0.4421, 0.9937, 0.0311], ["O", 0.2025, 0.681, 0.2703], ["Ta", 0.6841, 0.8212, 0.3024], ["Ta", 0.2908, 0.1024, 0.356], ["Al", 0.7111, 0.2489, 0.6064], ["Al", 0.0683, 0.2882, 0.3162], ["O", 0.9828, 0.2892, 0.7226], ["O", 0.5871, 0.9109, 0.2239], ["O", 0.0602, 0.5829, 0.4054], ["Ta", 0.025, 0.6698, 0.5328], ["O", 0.7768, 0.3902, 0.6189], ["Ta", 0.6573, 0.8208, 0.5698], ["Ta", 0.7679, 0.2272, 0.3468], ["O", 0.177, 0.1207, 0.4999], ["O", 0.0491, 0.317, 0.4644], ["O", 0.4468, 0.4155, 0.8325], ["O", 0.9129, 0.0204, 0.8657], ["O", 0.3697, 0.3002, 0.6176], ["O", 0.5214, 0.4683, 0.5172], ["O", 0.811, 0.6222, 0.0138], ["O", 0.9183, 0.8173, 0.9888], ["Ta", 0.0886, 0.7923, 0.971], ["Al", 0.0223, 0.0486, 0.971], ["O", 0.6671, 0.2625, 0.2301], ["O", 0.9406, 0.2321, 0.2524], ["O", 0.5825, 0.6177, 0.9281], ["O", 0.5824, 0.1952, 0.0018], ["O", 0.8147, 0.252, 0.0383], ["O", 0.1328, 0.6595, 0.6411], ["Al", 0.4858, 0.4433, 0.2488], ["Ta", 0.0775, 0.5766, 0.2401], ["O", 0.1128, 0.9391, 0.0188], ["O", 0.7206, 0.6882, 0.2175], ["O", 0.2293, 0.7289, 0.0156], ["O", 0.1499, 0.8366, 0.8131], ["O", 0.8271, 0.3856, 0.3584], ["O", 0.8369, 0.8633, 0.2221], ["Ta", 0.1008, 0.2513, 0.8288], ["O", 0.6028, 0.5138, 0.3149], ["O", 0.9406, 0.0539, 0.1091], ["Ta", 0.3128, 0.6647, 0.1564], ["O", 0.0332, 0.7121, 0.1265], ["Ta", 0.4956, 0.4906, 0.9602], ["O", 0.1584, 0.3903, 0.8927], ["O", 0.9503, 0.5041, 0.588], ["O", 0.2014, 0.233, 0.7146], ["O", 0.7506, 0.5675, 0.4535], ["O", 0.8751, 0.7017, 0.5959], ["Ta", 0.4876, 0.3141, 0.4972], ["Al", 0.8986, 0.0033, 0.2445], ["Ta", 0.6712, 0.3073, 0.0661], ["Al", 0.2308, 0.7237, 0.7343], ["O", 0.5265, 0.9018, 0.5794], ["Al", 0.722, 0.56, 0.915], ["O", 0.3919, 0.0482, 0.2494], ["O", 0.1217, 0.0823, 0.8464], ["O", 0.5734, 0.279, 0.657], ["O", 0.4282, 0.1785, 0.8332], ["O", 0.7819, 0.0767, 0.3041], ["Al", 0.4088, 0.9207, 0.6778], ["O", 0.231, 0.9529, 0.3818], ["Ta", 0.9409, 0.3393, 0.5739], ["O", 0.0788, 0.4199, 0.2509], ["O", 0.4434, 0.3366, 0.345]]}, "structure_after_r2scan": {"lattice_angstrom": [[12.289, -0.186, -0.028], [-0.186, 11.33, -0.036], [-0.028, -0.036, 11.578]], "sites_fractional": [["O", 0.4758, 0.9399, 0.803], ["O", 0.0526, 0.7979, 0.4484], ["O", 0.5243, 0.4095, 0.1043], ["O", 0.6078, 0.7453, 0.4118], ["O", 0.9129, 0.6001, 0.2413], ["O", 0.1804, 0.2047, 0.281], ["O", 0.7344, 0.878, 0.6972], ["O", 0.7758, 0.5836, 0.7832], ["Ta", 0.5144, 0.0538, 0.9136], ["O", 0.1842, 0.5319, 0.1134], ["Ta", 0.8837, 0.7355, 0.1228], ["O", 0.8259, 0.2091, 0.5145], ["O", 0.662, 0.4315, 0.9386], ["Ta", 0.7922, 0.5694, 0.6259], ["Ta", 0.7688, 0.5259, 0.2854], ["O", 0.0767, 0.6239, 0.9108], ["Al", 0.2835, 0.1672, 0.6015], ["O", 0.298, 0.0289, 0.6791], ["O", 0.987, 0.0202, 0.3696], ["O", 0.3654, 0.5619, 0.019], ["Al", 0.4544, 0.9381, 0.181], ["Al", 0.9322, 0.2105, 0.0891], ["Ta", 0.7709, 0.0084, 0.7948], ["O", 0.0782, 0.9571, 0.6246], ["O", 0.6325, 0.2369, 0.4607], ["O", 0.6678, 0.0008, 0.9087], ["Ta", 0.0943, 0.9645, 0.4633], ["O", 0.3937, 0.7979, 0.19], ["O", 0.6457, 0.659, 0.6076], ["O", 0.0262, 0.2115, 0.9736], ["Al", 0.4601, 0.2932, 0.7513], ["O", 0.2781, 0.6068, 0.8159], ["O", 0.3979, 0.5517, 0.2475], ["O", 0.7371, 0.9077, 0.4609], ["Ta", 0.2026, 0.5458, 0.9413], ["O", 0.3805, 0.1562, 0.4749], ["Al", 0.1689, 0.9744, 0.7405], ["O", 0.3238, 0.7963, 0.6526], ["O", 0.7405, 0.1407, 0.7126], ["Al", 0.6046, 0.5893, 0.4567], ["O", 0.742, 0.456, 0.1484], ["O", 0.4502, 0.9891, 0.0401], ["O", 0.2039, 0.6702, 0.281], ["Ta", 0.705, 0.854, 0.3055], ["Ta", 0.2823, 0.1055, 0.3488], ["Al", 0.7033, 0.2476, 0.6092], ["Al", 0.0565, 0.2765, 0.3093], ["O", 0.9802, 0.2848, 0.7163], ["O", 0.5913, 0.9156, 0.2288], ["O", 0.0622, 0.5605, 0.4052], ["Ta", 0.0263, 0.6579, 0.5302], ["O", 0.7752, 0.3896, 0.6233], ["Ta", 0.6446, 0.8276, 0.5681], ["Ta", 0.7512, 0.2222, 0.3475], ["O", 0.1825, 0.1159, 0.4959], ["O", 0.0299, 0.3032, 0.4576], ["O", 0.4545, 0.42, 0.8352], ["O", 0.9071, 0.0176, 0.8592], ["O", 0.3755, 0.3004, 0.625], ["O", 0.5222, 0.4705, 0.5142], ["O", 0.8031, 0.6425, 0.0218], ["O", 0.9416, 0.8185, 0.9939], ["Ta", 0.102, 0.794, 0.9781], ["Al", 0.0169, 0.0456, 0.9622], ["O", 0.6619, 0.2568, 0.2245], ["O", 0.9341, 0.2072, 0.2464], ["O", 0.5839, 0.6343, 0.9347], ["O", 0.5921, 0.1938, 0.993], ["O", 0.8136, 0.2638, 0.0353], ["O", 0.13, 0.6554, 0.64], ["Al", 0.4929, 0.4434, 0.2508], ["Ta", 0.0775, 0.5694, 0.2386], ["O", 0.1175, 0.9508, 0.018], ["O", 0.7389, 0.7016, 0.238], ["O", 0.2349, 0.7319, 0.0284], ["O", 0.1612, 0.8337, 0.8161], ["O", 0.8198, 0.3778, 0.3516], ["O", 0.8509, 0.8781, 0.2208], ["Ta", 0.0987, 0.252, 0.8179], ["O", 0.6077, 0.5186, 0.3133], ["O", 0.9365, 0.0541, 0.0949], ["Ta", 0.3139, 0.6588, 0.1704], ["O", 0.0414, 0.7072, 0.131], ["Ta", 0.4976, 0.5015, 0.9647], ["O", 0.1652, 0.3879, 0.8912], ["O", 0.9427, 0.5, 0.5846], ["O", 0.1946, 0.2371, 0.7015], ["O", 0.7504, 0.5638, 0.457], ["O", 0.8861, 0.7025, 0.5949], ["Ta", 0.4861, 0.3104, 0.4985], ["Al", 0.9052, 0.0331, 0.2435], ["Ta", 0.674, 0.3133, 0.0604], ["Al", 0.231, 0.7196, 0.7304], ["O", 0.5197, 0.9088, 0.5812], ["Al", 0.7168, 0.5789, 0.9191], ["O", 0.3908, 0.0518, 0.2542], ["O", 0.1149, 0.0803, 0.8374], ["O", 0.5707, 0.2771, 0.6565], ["O", 0.4361, 0.1716, 0.8371], ["O", 0.7723, 0.0631, 0.3005], ["Al", 0.4033, 0.9187, 0.6755], ["O", 0.2164, 0.9517, 0.3598], ["Ta", 0.9287, 0.3303, 0.5692], ["O", 0.0518, 0.4062, 0.2301], ["O", 0.4503, 0.3282, 0.3412]]}, "run_times": ["r²SCAN and HSE06 on the channel's crystal in our DFT code (8 atoms): 40 s on 16 vCPUs (AMD EPYC).", "melt, quench and vibrations of the glass with PET-MAD, 6 runs (105 atoms): 1,544 to 1,998 s each on 4 vCPUs (AMD EPYC, Intel Xeon).", "r²SCAN relaxation of the glass in our DFT code, 6 runs (105 atoms): 143 to 488 s each on 16 vCPUs (AMD EPYC).", "levels of the glass in our DFT code, once with HSE06 and twice with dielectric-dependent PBE0, 6 runs (105 atoms): 181 to 343 s each on 16 vCPUs (AMD EPYC).", "melt and quench of the insulator on the channel with PET-MAD, 10 runs (228 atoms): 685 to 3,094 s each on 16 vCPUs (AMD EPYC, Intel Xeon).", "r²SCAN relaxation of the stack in our DFT code, 10 runs (228 atoms): 155 to 822 s each on 16 vCPUs (AMD EPYC, Intel Xeon)."]}